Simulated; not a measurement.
{"subject": "Diffusion of one Sb adatom on monolayer WS₂", "series": ["Adatoms on monolayer WS₂, in which the adatom changes", "Sb adatoms on free-standing monolayers, in which the monolayer changes"], "substrate": "The cell has W₁₆S₃₂ and one adatom, in 12.68 × 12.68 Å at 60°, and is 18.6 Å high. The sheet is free-standing, with no atom held, and its unstrained r²SCAN+rVV10 lattice constant is 3.170 Å. The clean slab was relaxed in each semilocal method, also from one random shake, which found nothing lower by over 0.02 eV.", "method": {"r²SCAN+rVV10": "Plane-wave PAW in our DFT code, with a cutoff of 450 eV (the middle of a smooth one), 2 × 2 k-points centred on Γ, Gaussian smearing of 0.01 eV extrapolated to zero, and a dipole correction. Spin is collinear, with a free moment. Each site and saddle is converged to 0.03 eV/Å on DFT's own forces, and each saddle's DFT curvature along its path is negative or nearly zero, unless a doubt says otherwise. Forces had an SCF tolerance of 1e-6 eV an atom, which is looser than the default. Each energy had the default, and the program's search for lower electronic states.", "rev-vdW-DF2": "Converged in the same way at its own lattice constant (+0.1%), with a cutoff of 420 eV. Its points began at r²SCAN+rVV10's, and it had no search of its own for other sites or paths.", "PBEsol": "Converged in the same way at its own lattice constant (-0.8%), with a cutoff of 420 eV. Its points began at r²SCAN+rVV10's, and it had no search of its own for other sites or paths.", "HSE06+D3(BJ)": "Single points on r²SCAN+rVV10's structures, at 420 eV, with the search for lower electronic states. D3 has its published weights, under which its coefficients can jump along a path, so the barriers are HSE06's without it. Only each route's highest saddle was repeated.", "search": "The learned potential PET-MAD-S v1.6.0 and then PET-OMat-S v1.0.0, corrected to this case's 42 r²SCAN+rVV10 points, proposed the structures. From 6 unlike places it found 3 sites and traced 2 paths between sites. Exchange with the surface's atoms isn't covered. Every energy here is DFT's, but which sites a saddle joins, and the stability of each point in other directions, rest on that corrected potential.", "left_out": "The energies have no zero-point or thermal part, and no spin–orbit coupling. The cell is neutral, and the surface has no defects but those named."}, "known_errors": ["Against 87 measured barriers on flat faces, mostly of metals, r²SCAN+rVV10's median error is 26% (0.08 eV), more often too high than too low, which misses our mark of 20%. Between cases that share an adatom or a substrate and differ by over 0.1 eV, it has the right order in 169 of 186 pairs, with a mean error of 47% of the mean difference. The measurements have errors too, and those of different laboratories sometimes differ severalfold. Only 9 of them aren't on metals (Ge(001), Si(001), TiO2(110), graphene), and there the median error is 31% (0.09 eV), or 26% in PBEsol.", "Against 26 measured adsorption energies of metal atoms, nearly all on metals, r²SCAN+rVV10's median error is 26% (0.53 eV; always guessing the measured median gives 15%), and it binds too strongly in 21. That misses our mark of 10%.", "A harder search from other starts, begun on another potential, was made for 10 random cases of this sort. It changed 1 of 8 barriers by over 0.03 eV (+0.03 eV), and 1 more had a value in only one of the searches. Rearranged structures are only met by chance, and it met one over 0.1 eV below the usual search's lowest in none of those cases. In one its lowest site was 0.4 eV (15%) higher.", "In 5 random cases on sheets, a wider cell changed barriers by a mean of 0.01 eV (2% of their mean size) and at most 0.02 eV, and adsorption energies by a mean of 0.03 eV (1% of their mean size) and at most 0.08 eV. In 1 case the larger cell gave no barrier."], "meanings": "An adsorption energy is from the clean slab and the free atom, and is negative where the atom binds. A barrier for hopping is the highest saddle on the lowest route that was found from the adatom's lowest site to a copy of it, less that site's energy. A structure counts as rearranged, and not as a site, if an atom of the slab has left its place, or if the adatom lies over 2 Å below where it would touch the slab from above (by covalent radii).", "doubts": ["Some of these results are doubtful; see the notes after them."], "energies_eV": {"barrier for hopping, in the easiest direction": {"r²SCAN+rVV10": 0.01, "rev-vdW-DF2": 0.018, "PBEsol": 0.032}, "adsorption energy": {"r²SCAN+rVV10": -0.235, "rev-vdW-DF2": -0.29, "PBEsol": -0.198, "HSE06+D3(BJ)": -0.455}}, "not_found": ["HSE06 has no barrier for hopping in the easiest direction, as it puts the saddle's structure 0.004 eV below the site's."], "agreement_between_methods": ["The barrier for hopping spans 0.022 eV among these 3 methods, or 110% of their mean size.", "The adsorption energy spans 0.257 eV among these 4 methods, or 87% of their mean size.", "They agree on the sign of each energy that more than one of them gives."], "second_code": "r²SCAN+rVV10 single points in VASP, on our DFT code's structures in that functional, at 600 eV and with its own PAW datasets, put the barrier for hopping in the easiest direction at 0.009 eV. That is -0.001 eV (-6%) from our DFT code's, and VASP's largest force on a free atom is 0.03 eV/Å.", "rates_per_second": {"about": "At 25, 100, 250 and 400 °C, for crossing one copy of that saddle from the site that its barrier counts from, by transition-state theory with no tunnelling or recrossing. The prefactors haven't been checked against measurements, and an error of 0.1 eV in a barrier changes a rate 49-fold at 25 °C and 5.6-fold at 400 °C.", "hopping, in the easiest direction": {"prefactor": "6.2e12, 7.8e12, 1.1e13, 1.4e13 (assumed to be kT/h, so these rates may be tenfold off or more)", "note": "The barrier is under 3 kT from 25 °C in r²SCAN+rVV10, rev-vdW-DF2 and PBEsol. The motion is then no longer by separate hops, and the rate is only a scale.", "r²SCAN+rVV10": "4.2e12, 5.7e12, 8.7e12, 1.2e13", "rev-vdW-DF2": "3.1e12, 4.4e12, 7.3e12, 1.0e13", "PBEsol": "1.8e12, 2.9e12, 5.4e12, 8.1e12", "fastest_over_slowest": "2.4, 2, 1.6, 1.5"}}, "routes_in_r²SCAN+rVV10": {"barrier for hopping, in the easiest direction": "Routes of this height span the whole plane. On the corrected potential one of them has 3 moves, of 0.5, 2.3 and 0.5 Å, and advances by (1.6, 2.8) Å."}, "sites_and_saddles_in_r²SCAN+rVV10": {"lowest site": {"place": "a hexagon's centre", "nearest_neighbours_A": "1 S at 3.60, 1 S at 3.64, 1 S at 3.66", "height_over_the_clean_slab's_outermost_atom_A": 3.13, "most_displaced_atom_of_the_slab": "W, by 0.01 Å", "adatom's_Bader_charge_e": 0.07, "adatom's_Hirshfeld_moment_muB": 2.72, "cell's_moment_muB": 3.0, "highest_filled_and_lowest_empty_level_at_the_sampled_k_points_from_the_vacuum_eV": {"r²SCAN+rVV10": [-5.51, -3.76], "HSE06+D3(BJ)": [-5.73, -3.56]}, "atoms_around_the_adatom_A": "Sb 0.00 0.00 0.00; S 1.54 -0.86 -3.14; S -1.64 -0.86 -3.13; S -0.05 1.89 -3.13; S -0.05 -3.60 -3.13; S 3.12 1.89 -3.13"}, "saddle of the hop": {"energy_over_the_lowest_site_eV": 0.01, "place": "0.3 Å from the site above W", "nearest_neighbours_A": "1 S at 3.58, 1 S at 3.79, 1 S at 3.80", "height_over_the_clean_slab's_outermost_atom_A": 3.23, "most_displaced_atom_of_the_slab": "S, by 0.01 Å", "adatom's_Bader_charge_e": 0.06, "adatom's_Hirshfeld_moment_muB": 2.76, "cell's_moment_muB": 3.0, "highest_filled_and_lowest_empty_level_at_the_sampled_k_points_from_the_vacuum_eV": {"r²SCAN+rVV10": [-5.56, -3.72], "HSE06+D3(BJ)": [-5.79, -3.52]}, "adatom's_rough_share_of_the_motion_along_the_path": 0.98, "atoms_around_the_adatom_A": "Sb 0.00 0.00 0.00; S -1.34 0.76 -3.23; S 1.83 0.75 -3.23; S 0.25 -1.99 -3.23; S 0.25 3.50 -3.23; S -2.92 -1.99 -3.23; W 0.25 -0.16 -4.79"}, "other site 1": {"energy_over_the_lowest_site_eV": 0.005, "place": "0.5 Å from a hexagon's centre", "nearest_neighbours_A": "1 S at 3.58, 1 S at 3.60, 1 S at 3.92, 1 S at 4.51", "height_over_the_clean_slab's_outermost_atom_A": 3.18, "most_displaced_atom_of_the_slab": "W, by 0.01 Å", "adatom's_Bader_charge_e": 0.07, "adatom's_Hirshfeld_moment_muB": 2.74, "cell's_moment_muB": 3.0, "highest_filled_and_lowest_empty_level_at_the_sampled_k_points_from_the_vacuum_eV": {"r²SCAN+rVV10": [-5.52, -3.75]}, "atoms_around_the_adatom_A": "Sb 0.00 0.00 0.00; S -0.39 1.59 -3.19; S 1.20 -1.16 -3.19; S -1.97 -1.16 -3.18; S 2.78 1.58 -3.18; W 1.20 0.67 -4.74"}}, "clean_surface": {"band_edges_on_a_Γ_centred_3x3_mesh_from_the_vacuum_eV": {"r²SCAN+rVV10": [-5.95, -3.98], "HSE06+D3(BJ)": [-6.12, -3.79]}, "the_same_at_the_k_points_of_the_adatom's_runs,_which_can_miss_the_edges": {"r²SCAN+rVV10": [-5.98, -3.7], "HSE06+D3(BJ)": [-6.19, -3.47]}}, "free_atom": {"moment_muB": {"r²SCAN+rVV10": 3.0, "rev-vdW-DF2": 3.0, "PBEsol": 3.0, "HSE06+D3(BJ)": 3.0}}, "notes_on_the_results": {"doubts": ["The search in r²SCAN+rVV10 ended with a site or path that DFT hadn't converged and that might change a barrier."]}, "run_times": ["r²SCAN+rVV10 scan of a sheet's lattice constant in our DFT code (3 atoms): 13 s on 8 vCPUs (AMD EPYC).", "r²SCAN+rVV10 relaxation of a clean slab in our DFT code (48 atoms): 66 s on 16 vCPUs (AMD EPYC).", "search for sites and paths on the learned potential PET-MAD-S v1.6.0 (49 atoms): 47 s on 8 vCPUs (AMD EPYC).", "r²SCAN+rVV10 single points that steer the search in our DFT code, 6 runs (49 atoms): 14 to 17 s each on one H100.", "search for sites and paths on the learned potential PET-OMat-S v1.0.0, corrected to the DFT points so far, 6 runs (49 atoms): 64 to 123 s each on 8 vCPUs (AMD EPYC, Intel Xeon).", "r²SCAN+rVV10 points that settle a minimum, and its search for lower states, in our DFT code, 3 runs (49 atoms): 32 to 72 s each on one H100.", "r²SCAN+rVV10 points that settle a saddle, and its search for lower states, in our DFT code, 3 runs (49 atoms): 34 to 83 s each on one H100.", "r²SCAN+rVV10 single point of a clean slab, with the search for lower states, in our DFT code (48 atoms): 67 s on 16 vCPUs (AMD EPYC).", "r²SCAN+rVV10 states of a free atom in our DFT code (1 atoms): 40 s on 8 vCPUs (AMD EPYC).", "r²SCAN+rVV10 single point of a clean slab, for its band edges, in our DFT code (48 atoms): 16 s on 32 vCPUs (Intel Xeon).", "r²SCAN+rVV10 single points for the adatom's vibrations in our DFT code, 2 runs (49 atoms): 21 to 28 s each on one H100.", "rev-vdW-DF2 scan of a sheet's lattice constant in our DFT code (3 atoms): 23 s on 8 vCPUs (AMD EPYC).", "rev-vdW-DF2 relaxation of a clean slab in our DFT code, 2 runs (48 atoms): 11 to 73 s each on 16 vCPUs (AMD EPYC, Intel Xeon 6975P-C).", "rev-vdW-DF2 single point of a clean slab, with the search for lower states, in our DFT code (48 atoms): 62 s on 16 vCPUs (Intel Xeon).", "rev-vdW-DF2 states of a free atom in our DFT code (1 atoms): 35 s on 8 vCPUs (Intel Xeon).", "rev-vdW-DF2 points that settle a saddle, and its search for lower states, in our DFT code (49 atoms): 69 s on one H100.", "rev-vdW-DF2 points that settle a minimum, and its search for lower states, in our DFT code, 2 runs (49 atoms): 33 to 46 s each on one H100.", "PBEsol scan of a sheet's lattice constant in our DFT code (3 atoms): 12 s on 8 vCPUs (AMD EPYC).", "PBEsol relaxation of a clean slab in our DFT code, 2 runs (48 atoms): 9 to 92 s each on 16 vCPUs (AMD EPYC, Intel Xeon).", "PBEsol single point of a clean slab, with the search for lower states, in our DFT code (48 atoms): 34 s on 16 vCPUs (AMD EPYC).", "PBEsol states of a free atom in our DFT code (1 atoms): 12 s on 8 vCPUs (AMD EPYC).", "PBEsol points that settle a saddle, and its search for lower states, in our DFT code (49 atoms): 59 s on one H100.", "PBEsol points that settle a minimum, and its search for lower states, in our DFT code, 2 runs (49 atoms): 29 to 47 s each on one H100.", "HSE06+D3(BJ) single point of a clean slab, with the search for lower states, in our DFT code (48 atoms): 701 s on 32 vCPUs (AMD EPYC 9755).", "HSE06+D3(BJ) states of a free atom in our DFT code (1 atoms): 36 s on 8 vCPUs (Intel Xeon).", "HSE06+D3(BJ) single point of a clean slab, for its band edges, in our DFT code (48 atoms): 32 s on 32 vCPUs (Intel Xeon).", "HSE06+D3(BJ) single points, with the search for lower states, in our DFT code (49 atoms): 55 s on one H100."]}